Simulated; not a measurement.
{"property": "migration barrier of a dopant or an impurity", "host": "HfO2", "host_structure": "polar orthorhombic", "guest": "Mn", "defect": "interstitial Mn", "charge": 3, "unpaired_electrons": 4, "choice_of_charge": "A rough first look in r²SCAN tried the charges +3, +2, +1 and 0. This one was taken as the lowest of those over part of the gap. It needn't be the stable one at a given Fermi level.", "definition": "The highest point of the lowest path that was found on which the guest can travel without end in at least one direction, counted from the defect's lowest form (a form is a relaxed local minimum), at a fixed charge and spin. As for diffusion in equilibrium, the path needn't pass through that form, though a guest that starts there has to get out of it first. The guest may take a host atom's site while that atom stays beside it (within 3.3 Å for the lowest form, unless the path has a lower one, and about 4.7 Å on the way, or 0.3 Å more in the larger cell). It leaves out the energy to form the defect, and any trapping at others.", "method": "Plane-wave PAW DFT in our DFT code, on the host's r²SCAN lattice, with the supercell fixed and all atoms free. Forms were relaxed from many starts and joined by climbing-image elastic bands, in r²SCAN at 420 eV, in 96 sites with one mean-value k-point. The search then went on from its low forms and hops in 288 sites with the Γ point. In all it took 288 relaxations and 208 bands in r²SCAN. r²SCAN's barrier is from single points on the deciding structures, at 520 eV with one mean-value k-point. HSE06's adds to each of those the change from r²SCAN to HSE06 in the 96-site cell, where both relaxed the forms and the bands. HSE06 had no search of its own. The number of unpaired electrons was held, and a path on which it changes could be lower. A charged cell has a uniform background, and no correction, which would nearly cancel in a barrier. There is no zero-point, thermal, spin–orbit or added dispersion term.", "known_errors": "Against measured barriers of interstitials, r²SCAN missed 13 in covalent semiconductors, mostly silicon, by 0.11 eV on average (at worst 0.75 too low); 5 of H, Li and He in TiO₂, SnO₂ and In₂O₃ by 0.42 eV on average (at worst 1.15 too low); and 10 loosely measured ones, most in nitrides, by 0.43 eV on average (at worst 1.15 too low). HSE06 did about as well. None was of a halogen or in HfO₂, ZrO₂ or Al₂O₃, and a measured barrier can include trapping or be along a harder direction. The search can miss a lower form or path. A second one, with other random starts and twice the effort, moved 3 of 97 barriers by over 0.1 eV. VASP, on the same structures, came within 0.02 eV of 18 r²SCAN barriers of closed-shell defects in hosts with a gap, on average, and 0.11 at worst.", "doubts": ["Some of these results are doubtful; see the notes after them."], "migration_barrier_eV": {"r2SCAN": 2.31, "HSE06": 2.36}, "r2SCAN_barrier_is_for_travel": "along [0 0 1]", "directions": {"about": "These are r²SCAN's as relaxed, and those by extent count from form A. Directions and planes are in the conventional cell, and stand for their equivalents, which together may span more dimensions than one path does. All but the lowest had a lighter search, and so are upper bounds.", "r2SCAN_barriers_by_extent_of_travel_eV": {"along [0 0 1]": 2.31, "within the (0 1 0) plane": 2.6, "in all three dimensions": 3.08}}, "path": {"about": "Structures and energies here are r²SCAN's as relaxed, before the final single points, and energies count from form A. A letter stands for all of a form's copies by symmetry, and a hop may be taken either way. Up to five of the lowest forms are listed, with those on the path. Other atoms than those named may lie well off their sites.", "forms": {"A": {"r2SCAN_energy_eV": 0.0, "is": "Mn between the sites. Nearest to the guest are 5 O at 1.83 to 2.09 Å."}, "B": {"r2SCAN_energy_eV": 1.43, "is": "Mn 0.9 Å from a site of Hf, with a displaced Hf atom 2.6 Å from it. Nearest to the guest are 5 O at 1.85 to 2.06 Å."}, "C": {"r2SCAN_energy_eV": 1.74, "is": "Mn between the sites. Nearest to the guest are 5 O at 1.81 to 1.98 Å."}, "D": {"r2SCAN_energy_eV": 1.76, "is": "Mn between the sites, with a displaced Hf atom 2.6 Å from it. Nearest to the guest are 4 O at 1.78 to 1.88 Å."}, "E": {"r2SCAN_energy_eV": 2.15, "is": "Mn between the sites. Nearest to the guest are 5 O at 1.83 to 1.94 Å."}}, "hops": [{"hop": 1, "between": ["A", "A"], "largest_moves": "Mn by 2.9 Å", "r2SCAN_energies_along_it_eV": [0.0, 0.23, 0.88, 2.01, 2.15, 2.31, 2.19, 0.77, 0.11, 0.0], "is_the_highest": true, "its_moments_or_occupations_change_on_the_way": true}], "a_sequence_of_hops_that_repeats": [1], "at_the_highest_saddle": "Nearest to the guest are 4 O at 1.81 to 1.96 Å."}, "other_spins_with_energies_over_this_lowest_form": [{"unpaired_electrons": 2, "lowest_form_eV": {"r2SCAN": 0.07, "HSE06": 0.23}, "top_of_its_path_eV": {"r2SCAN": 3.06, "HSE06": 3.5}}], "r2SCAN_as_relaxed_by_sites_in_the_supercell_eV": {"96": 1.86, "288": 2.31, "96, for the larger cell's form and saddle": 1.86}, "structures": {"about": "The cells are the host's r²SCAN ones. The atoms are those within 4.5 Å of the guest, in Å from it, as r²SCAN relaxed them. The saddle needn't lie beside the lowest form.", "space_group": "Pca2_1 (29)", "conventional_cell_ang": [[5.246, 0.0, 0.0], [0.0, 5.03, 0.0], [0.0, 0.0, 5.059]], "supercell_ang": [[10.493, 0.0, 10.118], [10.493, 0.0, -10.118], [0.0, 15.091, -10.118]], "lowest_form": ["Mn 0.00 0.00 0.00", "O 1.31 0.84 -0.95", "O -0.94 -1.22 1.04", "O -0.48 -1.18 -1.39", "O -0.01 1.26 1.41", "O -1.33 1.37 -0.85", "O 1.72 -1.56 1.07", "Hf -2.57 -0.25 -0.19", "Hf 0.47 2.67 -0.25", "Hf 0.87 -0.27 2.58", "Hf 0.48 -2.79 -0.16", "O 2.05 -1.58 -1.46", "Hf 0.83 -0.30 -2.86", "O 2.56 0.71 1.66", "Hf 3.14 -0.29 -0.16", "O -2.81 0.75 1.61", "O -0.11 1.41 -3.43", "Hf -1.90 2.42 2.33", "O -0.58 -1.31 3.60", "O -1.31 -3.58 -0.90", "O -0.12 -3.61 1.63", "O -0.80 3.74 1.06", "O -3.28 -1.67 -1.48", "O 1.82 3.41 1.08", "Hf -1.88 -2.64 2.36", "O -3.54 -1.62 1.08", "Hf -1.87 2.40 -2.75", "O -0.66 3.82 -1.50", "O -0.79 -1.26 -3.95", "O 2.01 3.42 -1.48", "O -4.07 0.75 -0.97", "O 3.91 1.41 -0.91", "Hf -1.86 -2.67 -2.74", "O 2.53 0.71 -3.46", "O -1.24 1.33 4.01", "O -2.73 0.69 -3.41", "O 2.07 -1.63 3.63"], "highest_saddle": ["Mn 0.00 0.00 0.00", "O 0.75 -1.62 -0.29", "O -0.71 1.52 0.69", "O 1.74 0.68 0.46", "O -1.67 -1.03 -0.09", "O 0.68 1.37 -1.87", "Hf 1.92 -0.32 -1.57", "Hf -1.81 -0.03 1.77", "O -0.12 -1.19 2.38", "O 0.08 -1.21 -2.59", "O -1.90 0.83 -2.01", "Hf -1.10 2.54 -1.32", "Hf -0.93 -2.65 -1.29", "Hf 1.24 2.53 1.32", "Hf 1.27 -2.74 1.38", "O -3.26 0.80 0.63", "O 3.14 -1.34 -0.18", "O 0.60 1.44 3.07", "O -0.52 -3.58 0.55", "O 0.17 3.78 0.00", "Hf -3.60 -0.19 -1.24", "O 2.61 -1.57 2.45", "O -2.58 -1.63 -2.44", "Hf -1.36 -0.25 -3.79", "Hf 1.57 -0.22 3.76", "O -2.84 -1.53 2.57", "O 3.46 0.81 -2.13", "O -2.07 0.83 3.52", "Hf 3.98 -0.26 1.30", "O -2.47 3.43 -0.01", "O 2.77 -1.76 -2.67", "O 0.71 -3.65 -2.10", "O 2.80 3.39 0.03", "O 3.26 0.81 2.99"]}, "notes_on_the_results": {"doubts": ["r²SCAN's barrier changed by +0.44 eV from the smaller supercell to the larger, so it may not be converged in the cell's size."]}, "warnings_in_any_run_including_those_set_aside": {"cutoff_below_recommended": "The cutoff of 420 eV is below the recommended 500 eV.", "changed_orbitals": "An atom's p, d or f electrons moved to other orbitals or atoms between two SCF runs.", "changed_spin": "The magnetic moment of an atom or the cell changed by 0.2 Bohr magnetons between two SCF runs.", "neb_electronic_states": "The barrier may be based on energies from two different electronic states.", "neb_end_point": "The last end point has a residual force of 1.22 eV/Å, so the barrier from this end point is underestimated.", "band_order_not_read": "Two electronic states cross at the path's highest point."}, "run_times": ["a first look at one charge, with several r²SCAN relaxations side by side, in our DFT code (97 atoms): 1,632 s on 16 vCPUs (AMD EPYC).", "a stretch of the search, which is many r²SCAN relaxations and elastic bands, in our DFT code, 15 runs (97 atoms): 1,034 to 7,653 s each on 16 vCPUs (AMD EPYC).", "r²SCAN single point, in our DFT code, 9 runs (97 atoms): 20 to 81 s each on 16 vCPUs (AMD EPYC).", "a stretch of the search, which is many r²SCAN relaxations and elastic bands, in our DFT code, 7 runs (289 atoms): 4,810 to 9,178 s each on 32 vCPUs (AMD EPYC).", "r²SCAN single point, at the higher cutoff and on the finer mesh, in our DFT code, 6 runs (289 atoms): 443 to 690 s each on 16 vCPUs (AMD EPYC).", "relaxations in r²SCAN and then in HSE06, in our DFT code, 2 runs (97 atoms): 486 to 564 s each on 16 vCPUs (AMD EPYC).", "elastic bands in r²SCAN and then in HSE06, with their ends' relaxations, in our DFT code, 4 runs (97 atoms): 2,221 to 3,248 s each on 16 vCPUs (AMD EPYC).", "HSE06 single point, in our DFT code, 2 runs (97 atoms): 170 to 398 s each on 16 vCPUs (AMD EPYC).", "elastic bands in r²SCAN and then in HSE06, with their ends' relaxations, in our DFT code, 2 runs (97 atoms): 2,908 to 3,087 s each on 32 vCPUs (AMD EPYC)."]}